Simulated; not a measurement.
{"formula": "Mo2RuPd", "space_group": "I4/mmm", "property": "orbital make-up of the electronic states", "method": {"name": "r²SCAN, with Löwdin's projections of the states", "program": "our DFT code", "known_error": "In our tests on 61 crystals, our DFT code and VASP agreed within 0.05 eV on a centre and 1 point on a share nine times in ten, but another choice of orbitals often changes a share by 10 to 60% of itself, and typically moves a centre by 0.1 eV, or by 0.3 for an early metal's d and 0.7 for a metal's p."}, "notes": ["Our DFT code projects the states on free atoms' orbitals, made orthogonal by Löwdin's method, and our own script averages over energy, so counts and shares are approximate.", "A shell's centre is the mean energy of the middle 80% of its filled states, over all its element's atoms, and its marks are the means around their 10% and 90% points. Its count includes its share of the bonds, so a formally empty shell has one too.", "Energies are from the Fermi level, and states are counted down to −12 eV, or −17 for Mo 4d. A shell may have gaps between its marks, so its centre is a mean and needn't be a level. Weight in a distant band can pull a mark far out, and the centre too.", "Densities of states are of both spins, and are converged to about 5%, except beside narrow peaks and in dips. Those at the Fermi level are averaged over about 0.1 eV, so beside a steep edge they take in its tail.", "The rest of the states lies in shells that aren't named, such as most elements' outer s, or in no orbital, as between the atoms. Most metals' empty p shells aren't projected on, so their neighbours' counts and shares take in part of that weight."], "structure": {"cell": {"a": 3.888, "c": 7.782}, "sites": [["Mo", "4d", 0, 0.5, 0.25], ["Ru", "2a", 0, 0, 0], ["Pd", "2b", 0, 0, 0.5]], "relaxed_in": "r²SCAN", "starting_structure": "a calculated one from the Alexandria database"}, "values": {"filled_shells": {"Mo 4d": {"electrons_per_atom": 5.2, "centre_eV": -2.79, "lower_mark_eV": -5.4, "upper_mark_eV": -0.7}, "Ru 4d": {"electrons_per_atom": 7.2, "centre_eV": -2.82, "lower_mark_eV": -5.3, "upper_mark_eV": -0.9}, "Pd 4d": {"electrons_per_atom": 9.0, "centre_eV": -4.21, "lower_mark_eV": -5.6, "upper_mark_eV": -1.8}}, "states_at_the_fermi_level_per_eV_per_atom": 0.51, "mean_states_per_eV_per_atom_in_ranges_from_the_fermi_level": {"−1.5 to 0 eV": 0.9, "−0.3 to 0 eV": 0.58, "0 to 0.3 eV": 0.5, "0 to 1.5 eV": 0.99}, "shares_at_the_fermi_level_percent": {"Mo 4d": 57, "Ru 4d": 23, "Pd 4d": 7, "the rest": 12}, "states_at_the_fermi_level_per_eV_per_atom_of_its_element": {"Mo 4d": 0.58, "Ru 4d": 0.47, "Pd 4d": 0.15}}, "ground_state": {"method": "r²SCAN", "program": "our DFT code", "energy_above_hull_meV_per_atom": 71, "magnetic_order": "none"}, "notes_on_the_results": {"notes": ["Within 1.5 eV of the Fermi level the density of states, per eV and atom and averaged over about 0.1 eV, is highest (1.47) at +0.75 eV. Within 1.5 eV of the Fermi level it is lowest (0.49) at +0.15 eV."]}, "run_times": {"this_property": ["Our DFT code, r²SCAN single point with density of states (4 atoms, 10×10×10 k-mesh, 19×19×19 k-mesh for the density of states): 39 s on 4 vCPUs (Intel Xeon)."]}}